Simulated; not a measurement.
{"formula": "TiNiSn", "space_group": "F-43m", "property": "sound speeds, the Debye temperature, and rough estimates of the thermal conductivity", "method": {"name": "Christoffel's equation for sound, starting from the crystal as relaxed in r²SCAN+D4", "program": "dft", "run_in": "r²SCAN+D4", "by_quantity": ["Debye temperature, longitudinal speed of sound, transverse speed of sound: r²SCAN+D4, from the elastic constants"], "in_general": "The elastic constants, from strained cells in the ground state's own method, give the speeds and the Debye temperature. Cahill's model gives the conductivity of a glass, and Slack's formula a rough one for the crystal, with no scattering calculated and the anharmonicity guessed from Poisson's ratio. In our test on 51 measured crystals, with r²SCAN's elastic constants, Slack's was typically off by a factor of 2.6, either way. The ground state's own program gives the stresses. Our own scripts fit the elastic constants to them, and apply the published formulas."}, "values": {"longitudinal_sound_speed_of_a_polycrystal_in_km/s": 5.77, "shear_sound_speed_of_a_polycrystal_in_km/s": 3.26, "Debye_mean_of_the_sound_speeds_in_km/s": 3.63, "highest_sound_speed_in_any_direction_in_km/s": 5.86, "lowest_sound_speed_in_any_direction_in_km/s": 3.18, "acoustic_impedance_of_a_polycrystal_in_MRayl": 42.2, "Debye_temperature_from_the_elastic_constants_in_K": 420, "least_lattice_thermal_conductivity_at_300_K_by_Cahill's_model_in_W/(m_K)": 0.91, "lattice_thermal_conductivity_at_300_K_by_Slack's_formula_in_W/(m_K)": 29.3}, "structure": {"cell": {"a": 5.89}, "sites": [["Ti", "4a", 0, 0, 0], ["Ni", "4c", 0.25, 0.25, 0.25], ["Sn", "4b", 0.5, 0.5, 0.5]], "relaxed_in": "r²SCAN+D4", "starting_structure": "a calculated one from the Materials Project"}, "notes_on_the_results": {"notes": ["Sound, from the elastic constants by the DFT code's r²SCAN+D4: in a polycrystal 5.77 km/s lengthwise and 3.26 in shear, from a bulk modulus of 140 GPa, a shear modulus of 77.9 GPa and a density of 7.32 g/cm³. Its acoustic impedance is 42.2 MRayl.", "The three waves' speeds in km/s are 5.86, 3.18 and 3.18 along a. Over all directions they range from 3.18 to 5.86.", "Debye temperature: 420 K, from a mean speed of 3.63 km/s, which is over the single crystal's directions and weights the slowest waves most.", "Cahill's model gives 0.91 W/(m K) at 300 K for the conductivity that its lattice would have as a glass, which is roughly the least that it could have.", "Slack's formula gives 29 W/(m K) at 300 K, for 3 atoms in the primitive cell and a Grüneisen parameter of 1.58, which is only guessed from Poisson's ratio, 0.27. No scattering of phonons was calculated.", "A scan of these strained cells with the program dftd4 found no sharp step in D4."]}, "run_times": {"this_calculation": ["r²SCAN+D4 relaxation in a fixed cell for the elastic constants, 3 runs (3 atoms, 1,024 k-points): from 5 s (1 step) to 44 s (5 steps) on 4 vCPUs (AMD EPYC), summing to 85 s.", "dftd4, D4 dispersion coefficients under strain (3 atoms): 1 s on 4 vCPUs (Intel Xeon).", "Together these used 5.7 vCPU-minutes."]}}